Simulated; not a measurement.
{"formula": "La7HgBr12", "space_group": "R-3", "property": "magnetic ground state among collinear orders", "method": {"name": "r²SCAN+rVV10", "program": "dft", "known_error": "On insulators without a U in our tests, it told rightly whether a magnet has a net moment or is an antiferromagnet in 124 of 135, missed measured ordered moments by 0.4 μB on average, and gave an order to 9 of 22 that really have none. Its competing phases and elements may have used any of our builds. Put on one zero, their energies agreed within 0.13 meV per atom in nine of ten, but about one magnetic run in fifty ended in another state."}, "notes": ["The moments are spins alone, and a site's is that within a sphere whose radius is about 0.4 of its atom's shortest bond.", "A label such as La1 counts that element's sites, in the structure's order.", "The values with spin–orbit coupling rest on a further run, with no atom moved and the spins started along c. All the others leave it out."], "caution": "Some of these results are doubtful; see the notes after them.", "structure": {"cell": {"a": 16.117, "c": 9.032}, "sites": [["La", "3a", 0, 0, 0], ["La", "18f", 0.0479, 0.1725, 0.2994], ["Hg", "3b", 0, 0, 0.5], ["Br", "18f", 0.0408, 0.5987, 0.1579], ["Br", "18f", 0.0548, 0.1974, 0.8587]], "relaxed_in": "r²SCAN+rVV10", "starting_structure": "a calculated one from the Alexandria database"}, "values": {"magnetic_order": "antiferromagnetic", "kind_of_order_is_decided_in_this_method": false, "net_moment_μB_per_formula_unit": 0.0, "site_moments_μB": {"La1": [0.51, -0.51], "La2": [0.08, -0.08]}, "with_spin_orbit": {"sizes_of_spin_moments_μB": {"La": {"from": 0.08, "to": 0.5}}}, "without_it_on_the_same_k_points": {"sizes_of_spin_moments_μB": {"La": {"from": 0.08, "to": 0.51}}}, "list_of_orders": [{"order": "the ground state's order (spins opposed in all of the La1–La1 pairs at 9.03 Å and all at 9.78 Å)", "energy_meV_per_magnetic_atom": -20}, {"order": "spins opposed in all of the La1–La1 pairs at 9.03 Å and 1/3 at 9.78 Å", "energy_meV_per_magnetic_atom": -16.1}, {"order": "parallel spins", "energy_meV_per_magnetic_atom": 0}, {"order": "spins opposed in none of the La1–La1 pairs at 9.03 Å and 2/3 at 9.78 Å", "energy_meV_per_magnetic_atom": 0.5}]}, "ground_state": {"method": "r²SCAN+rVV10", "program": "dft", "energy_above_hull_meV_per_atom": 45}, "notes_on_the_results": {"notes": ["Its opposed spins lie so far apart that its lead over parallel ones probably comes from another filling of the orbitals, and not from their coupling, so the kind of order isn't decided.", "By their coarse meshes of k-points, the list's energies can be several meV off.", "Spins are opposed in all of the La1–La1 pairs at 9.03 Å and in all at 9.78 Å. The spins form alternating (001) layers, 3.0 Å apart. With its spins parallel, the net moment is 2.00 μB per formula unit, which counts the spin outside the spheres too.", "This is the lowest state found from five collinear starts. The list's distances and energies, per magnetic atom, are from rougher runs with fewer k-points, on the structure relaxed from parallel spins. With the full k-points, and relaxed only where that promised a gain, this state lies 20 meV per magnetic atom below parallel spins. Relaxing this order promised next to no gain, so its structure is the one to which the parallel start relaxed. The list leaves out the state without moments, which lies at +492. In the list, the states at 0 and +0.5 are metals. The atoms that count as magnetic here are 1/7 of the La.", "The ground state's band edges weren't searched for again with spin–orbit coupling, so its gap with that may be too wide.", "In r²SCAN+rVV10, a gap as narrow as this crystal's is often half the real one, or less."]}}